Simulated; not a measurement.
{"formula": "CaCd2Sb2", "space_group": "P-3m1", "property": "spin–orbit splittings at the band edges", "method": {"name": "r²SCAN with spin–orbit coupling", "program": "dft", "known_error": "In our tests on 11 semiconductors with no atom heavier than tellurium, r²SCAN's split-off energies were typically 5% under the measured ones (in Carrier and Wei, arXiv:cond-mat/0403409), while its gaps are usually too narrow, and its spin splittings have had only one test against measurement (Sakano et al., arXiv:1205.3005)."}, "notes": ["The bands, and so the gap, were made self-consistent with spin–orbit coupling, with no atom moved.", "The crystal has an inversion, which with time reversal keeps every level twofold, so no band's spins are split.", "Coordinates of k are in the reciprocal axes of the conventional cell.", "The remaining notes are on the crystal's structure and ground state.", "Without spin–orbit coupling, a narrow gap in r²SCAN+rVV10 of a compound of Sb, Te, Hg or Tl can be too wide as well as too narrow.", "With spin–orbit coupling a gap in r²SCAN+rVV10 is usually too narrow, so it needn't be nearer the real one than the gap without."], "structure": {"cell": {"a": 4.656, "c": 7.568}, "sites": [["Ca", "1a", 0, 0, 0], ["Cd", "2d", "1/3", "2/3", 0.3706], ["Sb", "2d", "1/3", "2/3", 0.7633]], "relaxed_in": "r²SCAN+rVV10", "starting_structure": "a measured one from the Crystallography Open Database"}, "values": {"r²SCAN_gap_without_the_coupling_eV": 0.57, "r²SCAN_gap_with_the_coupling_eV": 0.35, "valence_top_at": "Γ", "conduction_bottom_at": "near k = (0, 0, 0.19)", "valence_split_off_energy_eV": 0.61, "valence_spin_splitting_meV": 0, "valence_spin_splitting_coefficient_α_eV_Å": 0, "conduction_spin_splitting_meV": 0, "conduction_spin_splitting_coefficient_α_eV_Å": 0}, "ground_state": {"method": "r²SCAN+rVV10", "program": "dft", "energy_above_hull_meV_per_atom": 0, "magnetic_order": "none"}, "notes_on_the_results": {"notes": ["Without the coupling, the valence edge at Γ has three levels within 195 meV. With it, the second pair of levels there lies 184 meV lower than the first, and the third 726 meV lower. That fits one threefold level which the crystal field has split, with a split-off energy of 613 meV, though the levels' orbitals weren't examined.", "Without the coupling, the conduction edge isn't a threefold level that lies clear of the other bands, so it gets no split-off energy."]}, "run_times": {"this_property": ["r²SCAN single point, 2 runs (5 atoms): 6 s (75 k-points) and 8 s (320 k-points) on 4 vCPUs (AMD EPYC).", "r²SCAN single point with band energies, 4 runs (5 atoms, 196 k-points): from 6 s (bands at 12 k-points) to 10 s (bands at 118 k-points) on 4 vCPUs (AMD EPYC), summing to 30 s.", "r²SCAN+SOC single point with band energies (5 atoms, 144 k-points, with a search for the band edges over many further k-points): 7 s on 16 vCPUs (AMD EPYC).", "Together these used 4.8 vCPU-minutes."]}}